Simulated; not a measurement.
{"formula": "KTe2O6", "space_group": "C2/m", "property": "electric field gradients and quadrupole couplings", "method": {"name": "r²SCAN", "program": "dft", "known_error": "In our tests on 74 crystals, 83 quadrupole couplings of various elements lay typically 10% from the measured ones, and within 25% four times in five, though small ones can be far off."}, "notes": ["The gradients are for atoms at rest. Vzz is the tensor's principal value of largest size. A coupling is the size of eQVzz/h, for the isotope's tabulated quadrupole moment Q (Stone, IAEA, INDC(NDS)-0833, 2021). A site's number counts its element's sites in the structure's order.", "Spin–orbit coupling is left out, which can move the gradients at and beside Te. In our tests it moved some heavy elements' by next to nothing, and Bi's in Bi₂Se₃ by over half.", "The remaining notes are on the crystal's structure and ground state.", "The gap in r²SCAN is typically 20 to 30% too narrow, by our tests."], "caution": "The crystal's structure or ground state is in some doubt; see the notes after the results.", "structure": {"cell": {"a": 12.428, "b": 7.268, "c": 12.127, "beta": 106.7}, "sites": [["K", "4i", 0.0575, 0, 0.6865], ["K", "4i", 0.4092, 0, 0.8083], ["Te", "2a", 0, 0, 0], ["Te", "2d", 0, 0.5, 0.5], ["Te", "4e", 0.25, 0.25, 0], ["Te", "4f", 0.25, 0.25, 0.5], ["Te", "4i", 0.2375, 0, 0.2599], ["O", "4i", 0.0843, 0, 0.1597], ["O", "4i", 0.2401, 0, 0.5561], ["O", "4i", 0.3025, 0, -0.0019], ["O", "4i", 0.4964, 0, 0.3499], ["O", "8j", 0.0886, 0.1884, 0.9569], ["O", "8j", 0.1156, 0.2972, 0.5418], ["O", "8j", 0.1664, 0.1876, 0.3452], ["O", "8j", 0.2392, 0.2649, 0.8428]], "relaxed_in": "r²SCAN", "starting_structure": "a measured one from the Crystallography Open Database"}, "values": {"sites": {"K1": {"Vzz_1e21_V_per_m2": 1.29, "asymmetry": 0.78, "Vzz_axis": "at 73° to its shortest bond (to O)", "isotope": "39K", "quadrupole_coupling_size_MHz": 1.88, "highest_NQR_line_MHz": 1.03}, "K2": {"Vzz_1e21_V_per_m2": -2.72, "asymmetry": 0.38, "Vzz_axis": "towards a neighbouring O", "isotope": "39K", "quadrupole_coupling_size_MHz": 3.96, "highest_NQR_line_MHz": 2.03}, "Te1": {"Vzz_1e21_V_per_m2": -6.43, "asymmetry": 0.64}, "Te2": {"Vzz_1e21_V_per_m2": -45.6, "asymmetry": 0.09}, "Te3": {"Vzz_1e21_V_per_m2": -21.7, "asymmetry": 0.38}, "Te4": {"Vzz_1e21_V_per_m2": 11.5, "asymmetry": 0.38}, "Te5": {"Vzz_1e21_V_per_m2": -25.5, "asymmetry": 0.27}, "O1": {"Vzz_1e21_V_per_m2": 15.4, "asymmetry": 0.47, "isotope": "17O", "quadrupole_coupling_size_MHz": 9.54, "highest_NQR_line_MHz": 2.75}, "O2": {"Vzz_1e21_V_per_m2": 14.4, "asymmetry": 0.58, "isotope": "17O", "quadrupole_coupling_size_MHz": 8.89, "highest_NQR_line_MHz": 2.52}, "O3": {"Vzz_1e21_V_per_m2": 14.6, "asymmetry": 0.55, "isotope": "17O", "quadrupole_coupling_size_MHz": 9.05, "highest_NQR_line_MHz": 2.58}, "O4": {"Vzz_1e21_V_per_m2": 17.1, "asymmetry": 0.02, "isotope": "17O", "quadrupole_coupling_size_MHz": 10.6, "highest_NQR_line_MHz": 3.18}, "O5": {"Vzz_1e21_V_per_m2": 14.9, "asymmetry": 0.56, "isotope": "17O", "quadrupole_coupling_size_MHz": 9.21, "highest_NQR_line_MHz": 2.62}, "O6": {"Vzz_1e21_V_per_m2": 13.0, "asymmetry": 0.52, "isotope": "17O", "quadrupole_coupling_size_MHz": 8.08, "highest_NQR_line_MHz": 2.31}, "O7": {"Vzz_1e21_V_per_m2": 12.1, "asymmetry": 0.77, "isotope": "17O", "quadrupole_coupling_size_MHz": 7.5, "highest_NQR_line_MHz": 2.06}, "O8": {"Vzz_1e21_V_per_m2": 14.7, "asymmetry": 0.48, "isotope": "17O", "quadrupole_coupling_size_MHz": 9.12, "highest_NQR_line_MHz": 2.63}}}, "ground_state": {"method": "r²SCAN", "program": "dft", "energy_above_hull_meV_per_atom": 0, "magnetic_order": "none"}, "notes_on_the_results": {"notes": ["The remaining notes are on the crystal's structure and ground state.", "Learned potentials relaxed some other structures of this formula and put them higher, and DFT didn't calculate them, so one may still be lower."]}, "run_times": {"this_property": ["r²SCAN single point with electric field gradients (36 atoms, 72 k-points): 14 s on 16 vCPUs (AMD EPYC)."]}}